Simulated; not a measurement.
{"formula": "Tl3TeS3", "space_group": "C2/m", "property": "electric field gradients and quadrupole couplings", "method": {"name": "r²SCAN+rVV10", "program": "dft", "known_error": "In our tests on 74 crystals, 83 quadrupole couplings of various elements lay typically 10% from the measured ones, and within 25% four times in five, though small ones can be far off."}, "notes": ["The gradients are for atoms at rest. Vzz is the tensor's principal value of largest size. A coupling is the size of eQVzz/h, for the isotope's tabulated quadrupole moment Q (Stone, IAEA, INDC(NDS)-0833, 2021). A site's number counts its element's sites in the structure's order.", "Spin–orbit coupling is left out, which can move the gradients at and beside Tl and Te. In our tests it moved some heavy elements' by next to nothing, and Bi's in Bi₂Se₃ by over half.", "We haven't compared a gradient at Tl1, Tl2 and Tl3 with measurement, so the known error doesn't cover it."], "caution": "The crystal's structure or ground state is in some doubt; see the notes after the results.", "structure": {"cell": {"a": 13.975, "b": 8.365, "c": 8.029, "beta": 118.11}, "sites": [["Tl", "4g", 0, 0.2418, 0], ["Tl", "4h", 0, 0.2493, 0.5], ["Tl", "4i", 0.2682, 0, 0.9996], ["Te", "4i", 0.2449, 0, 0.47], ["S", "4i", 0.0421, 0, 0.783], ["S", "8j", 0.2364, 0.2145, 0.2674]], "relaxed_in": "r²SCAN+rVV10", "starting_structure": "a calculated one from the Alexandria database"}, "values": {"sites": {"Tl1": {"Vzz_1e21_V_per_m2": 6.02, "asymmetry": 0.11}, "Tl2": {"Vzz_1e21_V_per_m2": 16.5, "asymmetry": 0.53}, "Tl3": {"Vzz_1e21_V_per_m2": -23.4, "asymmetry": 0.45}, "Te": {"Vzz_1e21_V_per_m2": -66.2, "asymmetry": 0.47}, "S1": {"Vzz_1e21_V_per_m2": 2.71, "asymmetry": 0.25, "Vzz_axis": "at 13° to its shortest bond (to Tl)", "isotope": "33S", "quadrupole_coupling_size_MHz": 4.54, "highest_NQR_line_MHz": 2.29}, "S2": {"Vzz_1e21_V_per_m2": 13.7, "asymmetry": 0.35, "Vzz_axis": "towards a neighbouring Te", "isotope": "33S", "quadrupole_coupling_size_MHz": 22.9, "highest_NQR_line_MHz": 11.7}}}, "ground_state": {"method": "r²SCAN+rVV10", "program": "dft", "energy_above_hull_meV_per_atom": 74, "magnetic_order": "none"}, "notes_on_the_results": {"notes": ["By Löwdin's projections, S1's p orbital along the axis of Vzz holds 1.50 electrons, and the two across it 1.54 each on average; S2's p orbital along the axis of Vzz holds 1.26 electrons, and the two across it 1.63 each on average. These counts move charge from anions to cations, so they compare only between sites with like neighbours, and to about 0.03 electron. In our tests such counts followed large changes of a gradient, but not always those of about 10%.", "At Tl1, Tl2, Tl3 and Te, a coarser mesh of k-points may change the gradient by up to a quarter, or by 0.04 × 10²¹ V/m² where it is small.", "The remaining notes are on the crystal's structure and ground state.", "The ground state's bands, in r²SCAN+rVV10, touch or overlap only slightly, and that functional can close a real gap."]}, "run_times": {"this_property": ["r²SCAN+rVV10 single point with electric field gradients, 2 runs (14 atoms): 23 s (6×6×6 k-mesh) and 43 s (448 k-points) on 16 vCPUs (Intel Xeon).", "r²SCAN+rVV10 single point (14 atoms, 6×6×6 k-mesh): 34 s on 16 vCPUs (Intel Xeon).", "Together these used 27 vCPU-minutes."]}}